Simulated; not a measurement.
{"formula": "LaYAu2Ge2", "space_group": "P3m1", "property": "Bader charges", "method": {"name": "r²SCAN, with Bader's analysis of the density", "program": "our DFT code", "known_error": "In our tests on over 100 crystals, our DFT code's and VASP's mean charges of an element differed by 0.01 e in the median, and by about 0.3 e at most, in perchlorates, where our DFT code's match a calculation with all the electrons."}, "notes": ["Sites are numbered by element in the order of the structure's list, and are given only where an element's atoms differ by 0.05 e or more.", "A Bader charge is not an oxidation state: in a salt it's usually smaller, and in an alloy it also counts how the atoms share the space.", "Our own script averages the atoms' charges, and gives any maximum of the density on a bond between two like atoms of a non-metal or metalloid to those atoms.", "Electrons between the atoms, as in an electride, count as an atom's unless the density has a maximum there.", "The values leave out spin–orbit coupling."], "values": {"mean_charges_e": {"La": 1.61, "Y": 1.81, "Au": -1.16, "Ge": -0.55}, "charges_of_unlike_sites_e": {"Au1": -1.21, "Au2": -1.1, "Ge1": -0.52, "Ge2": -0.59}, "mean_basin_volumes_Å3": {"La": 22.3, "Y": 15.2, "Au": 26.3, "Ge": 22.1}}, "structure": {"cell": {"a": 4.455, "c": 7.815}, "sites": [["La", "1a", 0, 0, 0], ["Y", "1a", 0, 0, 0.4945], ["Au", "1b", "1/3", "2/3", 0.2924], ["Au", "1c", "2/3", "1/3", 0.7404], ["Ge", "1b", "1/3", "2/3", 0.7064], ["Ge", "1c", "2/3", "1/3", 0.2253]], "relaxed_in": "r²SCAN", "starting_structure": "a calculated one from the Open Quantum Materials Database"}, "ground_state": {"method": "r²SCAN", "program": "our DFT code", "energy_above_hull_meV_per_atom": 0, "magnetic_order": "none"}, "run_times": {"this_property": ["Our DFT code, r²SCAN single point with Bader charges (6 atoms, 847 k-points): 32 s on 4 vCPUs (AMD EPYC)."]}}